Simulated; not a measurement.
{"formula": "Li3Cr2TiO6", "space_group": "P-1", "property": "magnetic ground state among collinear orders", "method": {"name": "r²SCAN+U (U = 1 eV on Cr and 1.4 eV on Ti)", "program": "dft", "known_error": "On oxides and halides with a U in our tests, it told rightly whether a magnet has a net moment or is an antiferromagnet in 158 of 184, missed measured ordered moments by 0.3 μB on average, and gave an order to 10 of 11 that really have none. Its competing phases and elements may have used any of our builds. Put on one zero, their energies agreed within 0.13 meV per atom in nine of ten, but about one magnetic run in fifty ended in another state."}, "notes": ["The moments are spins alone, and a site's is that within a sphere whose radius is about 0.4 of its atom's shortest bond.", "The crystal's structure is within 0.1 Å of space group C2/m.", "In our tests on oxides, the gap in r²SCAN with a U missed measured ones by 0.5 eV on average, and was about as often too wide as too narrow.", "With a U, an order of the d orbitals can distort a crystal far more than it really does."], "caution": "Some of these results are doubtful; see the notes after them.", "values": {"magnetic_order": "antiferromagnetic", "kind_of_order_is_decided_in_this_method": true, "net_moment_μB_per_formula_unit": 0.0, "site_moments_μB": {"Cr": [2.39, -2.39], "Ti": [0.65, -0.65]}, "list_of_orders": [{"order": "the ground state's order (spins opposed in half of the Cr–Cr pairs at 2.93 Å, all at 2.95 Å, 1/3 of the Cr–Ti pairs at 5.09 Å, half of the Cr–Cr pairs at 5.10 Å and 2/3 of the Cr–Ti pairs at 5.11 Å)", "energy_meV_per_magnetic_atom": -43}, {"order": "spins opposed in half of the Cr–Cr pairs at 2.93 Å, all at 2.95 Å, 1/3 of the Cr–Ti pairs at 5.09 Å, 2/3 of the Cr–Cr pairs at 5.10 Å and 1/3 of the Cr–Ti pairs at 5.11 Å", "energy_meV_per_magnetic_atom": -42}, {"order": "spins opposed in half of the Cr–Cr pairs at 2.93 Å, all at 2.95 Å, 2/3 of the Cr–Ti pairs at 5.09 Å, half of the Cr–Cr pairs at 5.10 Å and 1/3 of the Cr–Ti pairs at 5.11 Å", "energy_meV_per_magnetic_atom": -41}, {"order": "spins opposed in all of the Cr–Cr pairs at 2.93 Å, none at 2.95 Å, none of the Cr–Ti pairs at 5.09 Å, half of the Cr–Cr pairs at 5.10 Å and all of the Cr–Ti pairs at 5.11 Å", "energy_meV_per_magnetic_atom": -28}, {"order": "Cr opposed to Ti (spins opposed in none of the Cr–Cr pairs at 2.93 Å, none at 2.95 Å, all of the Cr–Ti pairs at 5.09 Å, none of the Cr–Cr pairs at 5.10 Å and all of the Cr–Ti pairs at 5.11 Å)", "energy_meV_per_magnetic_atom": -21}, {"order": "parallel spins", "energy_meV_per_magnetic_atom": 0}]}, "structure": {"cell": {"a": 2.929, "b": 5.874, "c": 6.603, "alpha": 103.36, "beta": 102.76, "gamma": 90.59}, "sites": [["Li", "1a", 0, 0, 0], ["Li", "2i", 0.3317, 0.6654, 0.6569], ["Cr", "2i", 0.3279, 0.1665, 0.6649], ["Ti", "1c", 0, 0.5, 0], ["O", "2i", 0.1636, 0.599, 0.3316], ["O", "2i", 0.1796, 0.0692, 0.3462], ["O", "2i", 0.4891, 0.743, 0.0119]], "relaxed_in": "r²SCAN+U (U = 1 eV on Cr and 1.4 eV on Ti)", "starting_structure": "a calculated one from the Materials Project"}, "ground_state": {"method": "r²SCAN+U", "program": "dft", "energy_above_hull_meV_per_atom": 27}, "notes_on_the_results": {"notes": ["By their coarse meshes of k-points, the list's energies can be several meV off.", "The crystal's relaxation began in space group C2/m with 12 atoms in the primitive cell, and didn't keep that symmetry.", "The lowest calculated mixture of competing phases rests on the fitted energy of Cr, with which that metal's compounds are usually off by 0.1 eV for each of its atoms, and seldom by over 0.3. Alloys and other metal-rich compounds of Cr are left out in r²SCAN+U, and one of them might lower the mixture.", "Spins are opposed in all of the Cr–Cr pairs at 2.89 Å and in all of the Ti–Ti pairs at 2.93 Å.", "This is the lowest state found from 19 collinear starts. The list's distances and energies, per Cr or Ti atom, are from rougher runs with fewer k-points, on the structure to which parallel spins first relaxed. With the two compared states relaxed and with the full k-points, this state lies 44 meV per Cr or Ti atom below parallel spins. The list leaves out further states, from −41 up.", "Parallel spins gain 17.4 meV per Cr or Ti atom by a distortion that changes the crystal's symmetry, to which an opposed order led, and the comparison allows for that.", "The electrons with a U may settle in several states, and this is the lowest that a search found in this cell. The orbitals with a U have less symmetry than the starting structure, and the atoms were free to follow."]}}